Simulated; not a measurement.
{"formula": "GaAl3O6", "space_group": "R-3", "property": "point defect", "of": {"defect": "Ga on Al's site", "site": ["Al", "6c", 0, 0, 0.4272]}, "method": {"name": "DD-RSH-CAM supercell at one k-point, with the atoms held where r²SCAN left them after a search in PBEsol, and corrected for its size", "program": "VASP 6.6.1, with our DFT code for the band gap and the permittivities, and pydefect 0.10.1 for the correction", "known_error": "This sort of defect wasn't checked systematically, but donors' levels deeper than 0.1 eV were 0.4 eV from measured ones on average, and anion vacancies' 0.2 eV."}, "notes": ["VASP then ran DD-RSH-CAM on four of the defect's structures and on the perfect cell, with the atoms held. Those are the states that were stable in r²SCAN or might become so, and the hybrid hasn't tested any other charge. The valence-band top is the perfect cell's highest level, moved by r²SCAN's step from its k-point to the true top, and the gap of 8.7 eV is DD-RSH-CAM's by our DFT code. DD-RSH-CAM's share of exact exchange falls from 100% at short range to 30% at long range, which is the inverse of the crystal's electronic permittivity, and is half way between at 0.3 Å.", "An electron that might trap itself beside it wasn't sought.", "The remaining notes are on the crystal's structure and ground state.", "The gap in r²SCAN is typically 20 to 30% too narrow, by our tests."], "caution": "Some of these results are doubtful; see the notes after them.", "values": {"stable_charges": null, "transition_levels": null}, "structure": {"cell": {"a": 4.816, "c": 26.233}, "sites": [["Ga", "6c", 0, 0, 0.0722], ["Al", "6c", 0, 0, 0.1751], ["Al", "6c", 0, 0, 0.3246], ["Al", "6c", 0, 0, 0.4272], ["O", "18f", 0.0011, 0.3114, 0.1259], ["O", "18f", 0.0115, 0.7051, 0.3746]], "relaxed_in": "r²SCAN", "starting_structure": "an ordered model of a disordered alloy, made by putting other elements into a structure from the Materials Project or the Crystallography Open Database and relaxing it with the learned potential PET-OMat"}, "ground_state": {"method": "r²SCAN", "program": "our DFT code", "energy_above_hull_meV_per_atom": 13, "magnetic_order": "none"}, "notes_on_the_results": {"notes": ["Charges from +2 to −2 were calculated, in a supercell of 80 atoms whose images lie 9.6 Å apart. There, at one mean-value k-point, away from Γ, VASP relaxed 17 defect structures with PBEsol, and then, with r²SCAN, the best at each charge that the defect held. A relaxation stops, often at its first step in the second functional, once it is predicted to gain under 4 meV more in the first or 8 meV in the second, and that gain is counted. One that runs out of steps may have up to 50 meV left. The size correction (after Kumagai and Oba) uses a static permittivity of 10.0 to 12.8 by axis. Of three sites it is on the one that is lowest at a charge of 0, by 0.05 and 0.19 eV in PBEsol. Its other charges were started only there, and on another site its levels may differ.", "Its levels in DD-RSH-CAM aren't settled, since not every run finished soundly.", "Counting from the valence-band top, the study from r²SCAN's energies, in HSE06's gap of 6.9 eV, has (+1/0) at 0.83 eV. That puts (+1/0) 6.05 eV below HSE06's conduction-band bottom. That study's energy at a charge of +1 isn't plain r²SCAN's, whose self-interaction tends to spread a carrier. The trapped hole's energy is taken from its orbital, as calculated in the same structure without that carrier. Not all of that study's levels are settled.", "These further numbers aren't settled. By DD-RSH-CAM's own states, at +2, 0 and −2, (+2/0) lies 0.54 eV above the valence-band top, and (0/−2) lies 0.10 eV below the conduction-band bottom."]}, "run_times": {"this_property": ["Our DFT code, r²SCAN DFPT permittivity and Born charges with their ground state (20 atoms, 50 k-points, 50-point k-mesh for the density and further k-points of its own for the field's response): 8 s on 16 vCPUs (AMD EPYC).", "Our DFT code, RPA@r²SCAN dielectric matrix at one q-point with its ground state (20 atoms, 4 k-points, 733 empty bands, 150 eV screening cutoff): 6 s on 16 vCPUs (AMD EPYC).", "Our DFT code, DD-RSH-CAM single point (20 atoms, 32 k-points): 18 s on 16 vCPUs (AMD EPYC).", "Our DFT code, DD-RSH-CAM's screened stand-in single point with band energies (20 atoms, 32 k-points, bands at 1 k-point): 27 s on 16 vCPUs (AMD EPYC).", "Our DFT code, r²SCAN single point (20 atoms, 50 k-points): 4 s on 4 vCPUs (AMD EPYC 9R45).", "Our DFT code, HSE06 single point with band energies (20 atoms, 32 k-points, bands at 1 k-point): 32 s on 16 vCPUs (AMD EPYC).", "Our DFT code, r²SCAN single point with band energies (20 atoms, 108 k-points, bands at 4 k-points): 10 s on 4 vCPUs (AMD EPYC).", "Our DFT code, r²SCAN DFPT Γ-point phonons, permittivity and Born charges with their ground state (20 atoms, 50 k-points, 50-point k-mesh for the density and further k-points of its own for the field's response): 23 s on 16 vCPUs (AMD EPYC).", "pydefect, finite-size charge corrections, 23 runs: 2 to 3 s each on 4 vCPUs, summing to 48 s.", "Its runs, timed or not, include those on the perfect crystal, and the semilocal search for the defect's structures."]}}